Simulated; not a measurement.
{"formula": "Ag5In", "space_group": "Amm2", "property": "electric field gradients and quadrupole couplings", "method": {"name": "r²SCAN", "program": "dft", "known_error": "In our tests on 74 crystals, 83 quadrupole couplings of various elements lay typically 10% from the measured ones, and within 25% four times in five, though small ones can be far off."}, "notes": ["The gradients are for atoms at rest. Vzz is the tensor's principal value of largest size. A coupling is the size of eQVzz/h, for the isotope's tabulated quadrupole moment Q (Stone, IAEA, INDC(NDS)-0833, 2021). A site's number counts its element's sites in the structure's order.", "Spin–orbit coupling is left out, which can move the gradients at and beside In. In our tests it moved some heavy elements' by next to nothing, and Bi's in Bi₂Se₃ by over half."], "caution": "Some of these results are doubtful; see the notes after them.", "values": {"sites": {"Ag1": {"Vzz_1e21_V_per_m2": 0.44, "asymmetry": 0.86}, "Ag2": {"Vzz_1e21_V_per_m2": -0.9, "asymmetry": 0.47}, "Ag3": {"Vzz_1e21_V_per_m2": -0.75, "asymmetry": 0.74}, "Ag4": {"Vzz_1e21_V_per_m2": 1.39, "asymmetry": 0.29}, "Ag5": {"Vzz_1e21_V_per_m2": -1.22, "asymmetry": 0.84}, "In": {"Vzz_1e21_V_per_m2": 2.32, "asymmetry": 0.65, "Vzz_axis": "along b (towards a neighbouring In)", "isotope": "115In", "quadrupole_coupling_size_MHz": 43.3, "highest_NQR_line_MHz": 6.97}}}, "structure": {"cell": {"a": 4.783, "b": 3.018, "c": 15.02}, "sites": [["Ag", "2a", 0, 0, 0], ["Ag", "2a", 0, 0, 0.3301], ["Ag", "2a", 0, 0, 0.6641], ["Ag", "2b", 0.5, 0, 0.2132], ["Ag", "2b", 0.5, 0, 0.5511], ["In", "2b", 0.5, 0, 0.8824]], "relaxed_in": "r²SCAN", "starting_structure": "a calculated one from the Alexandria database"}, "ground_state": {"method": "r²SCAN", "program": "dft", "energy_above_hull_meV_per_atom": 20, "magnetic_order": "none"}, "notes_on_the_results": {"notes": ["At In, a coarser mesh of k-points changes the gradient by 7%.", "By Löwdin's projections, In's p orbital along the axis of Vzz holds 0.78 electrons, and the two across it 0.96 each on average. These counts move charge from anions to cations, so they compare only between sites with like neighbours, and to about 0.03 electron. In our tests an imbalance of under 0.2 electron followed the gradient poorly.", "At Ag1, Ag2, Ag3, Ag4 and Ag5, a coarser mesh of k-points may change the gradient by up to a quarter, or by 0.04 × 10²¹ V/m² where it is small.", "Where the asymmetry is near 1, Vzz's sign and axis say little.", "The remaining notes are on the crystal's structure and ground state.", "Another structure of this formula, one from Alexandria in space group C2/m, lies 20 meV per atom below the crystal."]}, "run_times": {"this_property": ["r²SCAN single point with electric field gradients (6 atoms, 3,840 k-points): 45 s on 16 vCPUs (Intel Xeon).", "r²SCAN single point with electric field gradients (6 atoms, 1,620 k-points): 58 s on 4 vCPUs (Intel Xeon).", "r²SCAN single point (6 atoms, 972 k-points): 43 s on 4 vCPUs (Intel Xeon).", "Together these used 19 vCPU-minutes."]}}